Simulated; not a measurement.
{"formula": "Y6FeSn2", "space_group": "P-62m", "property": "Mössbauer parameters", "of": {"nucleus": "119Sn"}, "method": {"name": "r²SCAN", "program": "dft", "known_error": "These runs use the DFT code's usual PAW data, as the ground state did."}, "notes": ["The parameters are for atoms at rest. Velocities are for the γ ray of 23.87 keV. The splitting has the sign of eQVzz, for the excited level's tabulated quadrupole moment Q of −132 mb (Stone, IAEA, INDC(NDS)-0833, 2021).", "The hyperfine field rests on the calculated magnetic order, leaves out its orbital and dipolar parts, and isn't given as a value. At Sb in Pd₂MnSb it was 15% too large (Phys. Rev. C 13, OSTI 7362589).", "The isomer shift is against CaSnO₃ or SnO₂, from the density at the nucleus by a straight line that is fitted to the measured shifts of 27 sites. How well it ranks similar crystals hasn't been tested.", "Spin–orbit coupling is left out, which can move the gradients at and beside Sn. In our tests it moved some heavy elements' by next to nothing, and Bi's in Bi₂Se₃ by over half.", "The gradients are those of the magnetic state, whose order, uneven filling of the orbitals or slight distortion can give a site a gradient or an asymmetry that the structure's symmetry forbids.", "The remaining notes are on the crystal's structure and ground state.", "r²SCAN puts the magnetic metals Cr, Fe and Co too low in energy beside many of their compounds, so one that has been made can seem unstable, most of all where that element is among its competing phases.", "r²SCAN can give a metal moments that are too large, or that the real one lacks, and can choose the wrong order."], "structure": {"cell": {"a": 8.199, "c": 4.329}, "sites": [["Y", "3f", 0.4074, 0, 0], ["Y", "3g", 0.7598, 0, 0.5], ["Fe", "1a", 0, 0, 0], ["Sn", "2d", "1/3", "2/3", 0.5]], "relaxed_in": "r²SCAN", "starting_structure": "a calculated one from the Alexandria database"}, "values": {"sites": {"Sn": {"isomer_shift_mm_per_s": 1.75, "quadrupole_splitting_mm_per_s": -0.21, "Vzz_1e21_V_per_m2": 2.52, "asymmetry": 0, "Vzz_axis": "along c", "contact_hyperfine_field_T": null}}}, "ground_state": {"method": "r²SCAN", "program": "dft", "energy_above_hull_meV_per_atom": 42, "magnetic_order": "ferrimagnetic"}, "notes_on_the_results": {"notes": ["At Sn the calculation gives a contact hyperfine field of +1.0 T, counted as positive along the crystal's net spin moment.", "By Löwdin's projections in the DFT code, Sn's valence shell holds 1.37 s and 3.43 p electrons, of which the p orbital along the axis of Vzz holds 1.13 electrons, and the two across it 1.15 each on average. These counts move charge from anions to cations, so they compare only between sites with like neighbours, and to about 0.03 electron. In our tests an imbalance of under 0.2 electron followed the gradient poorly. In a few test crystals an s electron was worth about +3.6 mm/s of shift, and a p electron −0.4."]}, "run_times": {"this_property": ["r²SCAN single point with electric field gradients (9 atoms, 1,900 k-points, spin-polarised): 8.1 min on 4 vCPUs (Intel Xeon).", "r²SCAN single point with electric field gradients on a coarser k-mesh as a check (9 atoms, 960 k-points, spin-polarised): 5.1 min on 4 vCPUs (Intel Xeon).", "r²SCAN single point (9 atoms, 432 k-points, spin-polarised): 2.5 min on 4 vCPUs (Intel Xeon).", "Together these used 63 vCPU-minutes."]}}